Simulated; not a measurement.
{"formula": "C11H9N5S", "space_group": "P-1", "property": "relaxed structure and formation energy", "method": {"name": "r²SCAN+rVV10", "program": "dft", "known_error": "On molecular and organic crystals with hydrogen in our tests, none with a Hubbard U, it put 14 formation energies 0.1 eV per atom below their measured enthalpies, and made volumes 5% too small, on average. Its competing phases and elements may have used any of our builds. Put on one zero, their energies agreed within 0.13 meV per atom in nine of ten, but about one magnetic run in fifty ended in another state."}, "notes": ["The hull is built from a list of measured and predicted phases of these elements, in the same method. Most of those were relaxed by a learned potential and then loosely by DFT, which in a few left the potential's cell as it was.", "The formation energy leaves out zero-point energy, which matters with so much hydrogen, and in our tests those of compounds rich in N–H bonds lay 0.06 to 0.19 eV per atom below their measured enthalpies.", "The cohesive energy is relative to free atoms, and not to free molecules.", "An organic compound can lie far above the hull and still keep, since its bonds change only over high barriers.", "The groups are judged by their atoms' distances, and leave out bonds to metals.", "A label such as C1 counts that element's sites, in the structure's order.", "The formation energy is relative to graphite, H₂ molecules, N₂ molecules and orthorhombic S₈.", "Our list of phases has no other structure of this formula, so none was compared."], "caution": "Some of these results are doubtful; see the notes after them.", "structure": {"cell": {"a": 6.665, "b": 7.62, "c": 11.279, "alpha": 91.15, "beta": 94.48, "gamma": 104.72}, "sites": [["C", "2i", 0.1027, 0.3201, 0.1751], ["C", "2i", 0.1666, 0.5197, 0.1857], ["C", "2i", 0.2214, 0.2986, 0.5863], ["C", "2i", 0.2246, 0.1937, 0.6841], ["C", "2i", 0.2629, 0.8019, 0.2716], ["C", "2i", 0.2748, 0.4885, 0.5998], ["C", "2i", 0.275, 0.6022, 0.4973], ["C", "2i", 0.2777, 0.2778, 0.7982], ["C", "2i", 0.28, 0.1681, 0.8981], ["C", "2i", 0.3299, 0.4676, 0.8132], ["C", "2i", 0.3306, 0.5714, 0.7138], ["H", "2i", 0.0234, 0.7319, 0.7686], ["H", "2i", 0.0498, 0.2787, 0.0829], ["H", "2i", 0.1787, 0.2345, 0.4982], ["H", "2i", 0.1854, 0.0471, 0.6733], ["H", "2i", 0.2298, 0.2607, 0.2052], ["H", "2i", 0.2664, 0.9107, 0.1001], ["H", "2i", 0.3281, 0.7491, 0.5109], ["H", "2i", 0.3669, 0.5315, 0.9017], ["H", "2i", 0.3765, 0.7185, 0.7237], ["N", "2i", 0.1854, 0.6299, 0.0984], ["N", "2i", 0.2132, 0.5217, 0.3948], ["N", "2i", 0.2148, 0.6165, 0.2941], ["N", "2i", 0.2433, 0.7997, 0.152], ["N", "2i", 0.2822, 0.0768, 0.9786], ["S", "2i", 0.3252, 0.9834, 0.3647]], "relaxed_in": "r²SCAN+rVV10", "before_relaxation": {"source": "a measured one from the Crystallography Open Database", "space_group": "P-1", "cell": {"a": 6.975, "b": 7.682, "c": 11.412, "alpha": 90.26, "beta": 94.33, "gamma": 104.71}, "sites": [["C", "2i", 0.1029, 0.328, 0.176], ["C", "2i", 0.1665, 0.5264, 0.1864], ["C", "2i", 0.22, 0.3001, 0.5863], ["C", "2i", 0.2227, 0.197, 0.6845], ["C", "2i", 0.2635, 0.8033, 0.2718], ["C", "2i", 0.2738, 0.4871, 0.5967], ["C", "2i", 0.2745, 0.6001, 0.4927], ["C", "2i", 0.2773, 0.2799, 0.7942], ["C", "2i", 0.28, 0.1704, 0.8961], ["C", "2i", 0.33, 0.4654, 0.8059], ["C", "2i", 0.3299, 0.5685, 0.7068], ["H", "2i", 0.007, 0.716, 0.777], ["H", "2i", 0.0629, 0.2922, 0.0953], ["H", "2i", 0.1821, 0.2445, 0.5127], ["H", "2i", 0.1879, 0.0721, 0.6772], ["H", "2i", 0.2115, 0.2789, 0.203], ["H", "2i", 0.2647, 0.9017, 0.1151], ["H", "2i", 0.3196, 0.7248, 0.4992], ["H", "2i", 0.3652, 0.5206, 0.8798], ["H", "2i", 0.3678, 0.6934, 0.7142], ["N", "2i", 0.1847, 0.6369, 0.1], ["N", "2i", 0.2117, 0.5219, 0.3942], ["N", "2i", 0.215, 0.62, 0.2929], ["N", "2i", 0.2429, 0.8038, 0.1539], ["N", "2i", 0.2817, 0.0822, 0.9758], ["S", "2i", 0.3274, 0.9804, 0.3628]]}}, "values": {"formation_energy_eV_per_atom": 0.088, "energy_above_hull_meV_per_atom": 277, "cohesive_energy_eV_per_atom": 5.02, "band_gap_eV": 1.76, "gap_is_direct": true, "least_direct_gap_eV": 1.76, "density_g_per_cm3": 1.46, "volume_Å3_per_atom": 10.61, "magnetic_order": "none", "covalent_groups_of_non_metals_per_formula_unit": {"C11H9N5S": 1}, "dimensions_of_bonding": 0, "is_polar": false, "nearest_neighbours_Å": {"H–N": 1.02, "C–H": 1.08, "C–N": 1.16, "N–N": 1.36, "C–C": 1.38, "C–S": 1.66}, "neighbours": {"C1": "3 H at 1.09 Å and 1 C at 1.47 Å", "C2": "2 N at 1.30 and 1.39 Å and 1 C at 1.47 Å", "C3, C4, C10 and C11": "1 H at 1.08 to 1.09 Å and 2 C at 1.38 to 1.40 Å (C–C–C 119 to 121°)", "C5": "2 N at 1.34 and 1.40 Å (102° apart) and 1 S at 1.66 Å", "C6 and C8": "3 C at 1.40 to 1.46 Å", "C7": "1 H at 1.09 Å, 1 N at 1.29 Å and 1 C at 1.46 Å (N–C–C 117°)", "C9": "1 N at 1.16 Å and 1 C at 1.42 Å (N–C–C 179°)", "H1, H2, H3, H4, H5, H7, H8 and H9": "1 C at 1.08 to 1.09 Å", "H6": "1 N at 1.02 Å, facing 1 N at 1.88 Å (N–H···N 168°)", "N1 and N2": "1 C at 1.29 to 1.30 Å and 1 N at 1.36 to 1.37 Å (C–N–N 105 to 121°)", "N3": "1 N at 1.36 Å and 2 C at 1.39 and 1.40 Å", "N4": "1 H at 1.02 Å, 1 C at 1.34 Å and 1 N at 1.37 Å (C–N–N 114°)", "N5": "1 C at 1.16 Å", "S": "1 C at 1.66 Å"}, "lowest_mixture_of_other_formulas": [{"formula": "C3H6N6", "space_group": "P2_1/c", "share_of_atoms": 0.353, "formation_energy_eV_per_atom": -0.23}, {"formula": "C", "share_of_atoms": 0.353}, {"formula": "(NH4)2S", "space_group": "Fm-3m", "share_of_atoms": 0.247, "formation_energy_eV_per_atom": -0.377, "structure_is_from": "OQMD"}, {"formula": "(NH4)2S5", "space_group": "P2_1/c", "share_of_atoms": 0.048, "formation_energy_eV_per_atom": -0.3, "structure_is_from": "the Materials Project"}], "energy_above_that_mixture_meV_per_atom": 277}, "measured": ["Measured at an unlisted temperature: a = 6.975 Å, b = 7.682 Å, c = 11.412 Å, α = 90.26°, β = 94.33° and γ = 104.71° (Zhao et al., Acta Crystallographica E, 2008; COD 2218796). The relaxed volume is 6.4% smaller. In the measured cell, the relaxed fractional coordinates put every atom but H within 0.09 Å of its measured place, and every H within 0.27 Å. A measured place of H is often rough, above all where it was found with X-rays, which hardly see H and put it too near the atom that it is bonded to."], "notes_on_the_results": {"notes": ["DFT reaches this structure both by itself and after a learned potential has taken the relaxation's first steps. No distortion of lower symmetry was looked for, except any that an order of spins or orbitals brings, so the crystal may be unstable against one.", "Its volume ends 6% smaller than in the measured structure from which it began. The calculation leaves out thermal and zero-point expansion.", "The strongest bonds, judged by their lengths, form separate C₁₁H₉N₅S groups, and the shortest contact between those is H–N at 1.88 Å. Between atoms other than H it is N–N at 2.88 Å.", "No moments survive from a start with parallel spins.", "The band gap is direct, at the zone-boundary point k = (−0.5, 0.5, 0.5). The conduction bands are as low at the zone-boundary point k = (0, 0.5, 0), to within 0.01 eV. Here k is in the reciprocal axes of the conventional cell.", "In our tests on crystals of molecules, so narrow a gap in r²SCAN+rVV10 was typically 25 to 40% narrower than HSE06's, which may itself be too narrow."]}, "run_times": {"relaxation_and_ground_state": ["The learned potential PET-MAD, first guess at the structure, which DFT may not use (52 atoms): 26 s on 4 vCPUs (Intel Xeon).", "r²SCAN+rVV10 single point, 2 runs (52 atoms, 18 k-points, spin-polarised): 11 to 12 s each on 16 vCPUs (AMD EPYC).", "r²SCAN+rVV10 relaxation, 4 runs (52 atoms): from 8 s (18 k-points, 2 steps) to 42 s (18 k-points, 15 steps) on 16 vCPUs (AMD EPYC), summing to 83 s.", "r²SCAN+rVV10 single point with band energies, 2 runs (52 atoms, 18 k-points): 18 s (bands at 104 k-points) and 73 s (bands at 76 k-points) on 16 vCPUs.", "Together these used 54 vCPU-minutes."]}}